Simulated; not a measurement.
{"formula": "Zr5VRu4", "space_group": "P4/mmm", "property": "orbital make-up of the electronic states", "method": {"name": "r²SCAN, with Löwdin's projections of the states", "program": "our DFT code", "known_error": "In our tests on 61 crystals, our DFT code and VASP agreed within 0.05 eV on a centre and 1 point on a share nine times in ten, but another choice of orbitals often changes a share by 10 to 60% of itself, and typically moves a centre by 0.1 eV, or by 0.3 for an early metal's d and 0.7 for a metal's p."}, "notes": ["Our DFT code projects the states on free atoms' orbitals, made orthogonal by Löwdin's method, and our own script averages over energy, so counts and shares are approximate.", "A shell's centre is the mean energy of the middle 80% of its filled states, over all its element's atoms, and its marks are the means around their 10% and 90% points. Its count includes its share of the bonds, so a formally empty shell has one too.", "Energies are from the Fermi level, and states are counted down to −12 eV, or −17 for Zr 4d and V 3d. A shell may have gaps between its marks, so its centre is a mean and needn't be a level. Weight in a distant band can pull a mark far out, and the centre too.", "Densities of states are of both spins, and are converged to about 5%, except beside narrow peaks and in dips. Those at the Fermi level are averaged over about 0.1 eV, so beside a steep edge they take in its tail.", "The rest of the states lies in shells that aren't named, such as most elements' outer s, or in no orbital, as between the atoms. Most metals' empty p shells aren't projected on, so their neighbours' counts and shares take in part of that weight.", "The remaining notes are on the crystal's structure and ground state.", "r²SCAN can give a metal moments that are too large, or that the real one lacks, and can choose the wrong order."], "values": {"filled_shells": {"Zr 4d": {"electrons_per_atom": 2.9, "centre_eV": -2.73, "lower_mark_eV": -4.3, "upper_mark_eV": -1.0}, "V 3d": {"electrons_per_atom": 3.8, "centre_eV": -1.79, "lower_mark_eV": -3.0, "upper_mark_eV": -1.0}, "Ru 4d": {"electrons_per_atom": 7.4, "centre_eV": -2.81, "lower_mark_eV": -4.2, "upper_mark_eV": -1.5}}, "states_at_the_fermi_level_per_eV_per_atom": 0.31, "mean_states_per_eV_per_atom_in_ranges_from_the_fermi_level": {"−1.5 to 0 eV": 0.55, "−0.3 to 0 eV": 0.26, "0 to 0.3 eV": 0.52, "0 to 1.5 eV": 1.02}, "shares_at_the_fermi_level_percent": {"Zr 4d": 50, "Ru 4d": 24, "V 3d": 13, "the rest": 13}, "states_at_the_fermi_level_per_eV_per_atom_of_its_element": {"Zr 4d": 0.31, "V 3d": 0.39, "Ru 4d": 0.18}}, "structure": {"cell": {"a": 3.278, "c": 16.468}, "sites": [["Zr", "1a", 0, 0, 0], ["Zr", "2g", 0, 0, 0.1971], ["Zr", "2g", 0, 0, 0.3938], ["V", "1d", 0.5, 0.5, 0.5], ["Ru", "2h", 0.5, 0.5, 0.0989], ["Ru", "2h", 0.5, 0.5, 0.2964]], "relaxed_in": "r²SCAN", "starting_structure": "a calculated one from the Alexandria database"}, "ground_state": {"method": "r²SCAN", "program": "our DFT code", "energy_above_hull_meV_per_atom": 0, "magnetic_order": "antiferromagnetic"}, "notes_on_the_results": {"notes": ["Within 1.5 eV of the Fermi level the density of states, per eV and atom and averaged over about 0.1 eV, is highest (1.43) at the upper end of that range. Within 1.5 eV of the Fermi level it is lowest (0.25) at −0.10 eV."]}, "run_times": {"this_property": ["Our DFT code, r²SCAN single point with density of states (20 atoms, 192 k-points, 784-point k-mesh for the density of states, spin-polarised): 39 s on 16 vCPUs (AMD EPYC)."]}}